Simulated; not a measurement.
{"formula": "Mg5Ge2Bi2", "space_group": "Cmce", "property": "Bader charges", "method": {"name": "r²SCAN, with Bader's analysis of the density", "program": "our DFT code", "known_error": "In our tests on over 100 crystals, our DFT code's and VASP's mean charges of an element differed by 0.01 e in the median, and by about 0.3 e at most, in perchlorates, where our DFT code's match a calculation with all the electrons."}, "notes": ["A Bader charge is not an oxidation state: in a salt it's usually smaller, and in an alloy it also counts how the atoms share the space.", "Our own script averages the atoms' charges, and gives any maximum of the density on a bond between two like atoms of a non-metal or metalloid to those atoms.", "Electrons between the atoms, as in an electride, count as an atom's unless the density has a maximum there.", "The values leave out spin–orbit coupling."], "structure": {"cell": {"a": 15.776, "b": 6.768, "c": 7.695}, "sites": [["Mg", "4a", 0, 0, 0], ["Mg", "16g", 0.1226, 0.16, 0.3168], ["Ge", "8f", 0, 0.1299, 0.6241], ["Bi", "8d", 0.2205, 0, 0]], "relaxed_in": "r²SCAN", "starting_structure": "a calculated one from the Alexandria database"}, "values": {"mean_charges_e": {"Mg": 1.55, "Ge": -2.23, "Bi": -1.63}, "mean_basin_volumes_Å3": {"Mg": 7.4, "Ge": 38.1, "Bi": 46.2}}, "ground_state": {"method": "r²SCAN", "program": "our DFT code", "energy_above_hull_meV_per_atom": 104, "magnetic_order": "none"}, "run_times": {"this_property": ["Our DFT code, r²SCAN single point with Bader charges (18 atoms, 240 k-points): 13 s on 16 vCPUs (AMD EPYC)."]}}